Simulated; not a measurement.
{"formula": "C26H16N6", "space_group": "P-1", "property": "band gap", "method": {"name": "HSE06, without phonons or spin–orbit coupling, but for the values that name the coupling", "program": "dft", "known_error": ""}, "notes": ["Coordinates of k are in the reciprocal axes of the conventional cell."], "values": {"band_gap_eV": 2.77, "gap_type": "indirect", "valence_top_at": "zone-boundary point k = (0, 0.5, 0)", "conduction_bottom_at": "zone-boundary point k = (0, 0, 0.5)", "least_direct_gap_eV": 2.8, "least_direct_gap_at": "zone-boundary point k = (0, 0.5, 0)", "band_gap_with_spin_orbit_eV": 2.77}, "structure": {"cell": {"a": 7.33, "b": 7.395, "c": 10.785, "alpha": 105, "beta": 92.47, "gamma": 115.29}, "sites": [["C", "2i", 0.0291, 0.2154, 0.1231], ["C", "2i", 0.0693, 0.9566, 0.7113], ["C", "2i", 0.0728, 0.5954, 0.4048], ["C", "2i", 0.0809, 0.1514, 0.2241], ["C", "2i", 0.137, 0.4978, 0.5948], ["C", "2i", 0.1477, 0.6903, 0.3067], ["C", "2i", 0.1743, 0.8279, 0.9118], ["C", "2i", 0.1849, 0.3274, 0.0468], ["C", "2i", 0.21, 0.5939, 0.4999], ["C", "2i", 0.272, 1.0015, 0.7473], ["C", "2i", 0.324, 0.936, 0.8474], ["C", "2i", 0.3948, 0.4066, 0.1088], ["C", "2i", 0.4245, 0.6939, 0.5006], ["H", "2i", 0.027, 1.0054, 0.6328], ["H", "2i", 0.1629, 0.223, 0.9486], ["H", "2i", 0.1656, 0.4603, 0.0335], ["H", "2i", 0.2148, 0.7775, 0.99], ["H", "2i", 0.2382, 0.1837, 0.2525], ["H", "2i", 0.2417, 0.4973, 0.6687], ["H", "2i", 0.3888, 0.0872, 0.6979], ["H", "2i", 0.4813, 0.9678, 0.874], ["N", "2i", 0.2093, 0.7665, 0.2266], ["N", "2i", 0.4011, 0.2227, 0.4986], ["N", "2i", 0.4396, 0.5316, 0.8394]], "relaxed_in": "r²SCAN+rVV10", "starting_structure": "a measured one from the Crystallography Open Database"}, "ground_state": {"method": "r²SCAN+rVV10", "program": "dft", "energy_above_hull_meV_per_atom": 300, "band_gap_eV": 2.09, "magnetic_order": "none"}, "notes_on_the_results": {"notes": ["Spin–orbit coupling doesn't change the gap in r²SCAN on this structure, and so is taken not to change HSE06's.", "The remaining notes are on the crystal's structure and ground state.", "Its volume ends 9% smaller than in the measured structure from which it began. The calculation leaves out thermal and zero-point expansion."]}, "run_times": {"this_property": ["HSE06 single point with band energies (48 atoms, 24 k-points, bands at 5 k-points): 24 s on 32 vCPUs (AMD EPYC).", "r²SCAN single point, 2 runs (48 atoms): 9 s (24 k-points) and 16 s (90 k-points) on 16 vCPUs.", "r²SCAN single point with band energies, 2 runs (48 atoms, 24 k-points): 15 s (bands at 45 k-points) and 21 s (bands at 92 k-points) on 16 vCPUs (Intel Xeon).", "r²SCAN+SOC single point with band energies (48 atoms, 24 k-points, with a search for the band edges over many further k-points): 18 s on 16 vCPUs (AMD EPYC).", "Together these used 34 vCPU-minutes.", "Of these, the runs added for a study of the band edges with spin–orbit coupling (methods run: r²SCAN, r²SCAN+SOC) used 21 vCPU-minutes.", "A calculation may also rest on runs that weren't added for it."]}}